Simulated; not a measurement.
{"material": "amorphous SiO₂/largely crystalline HfO₂ with an oxide layer of 75% Sn and 25% C", "family": "dipole layers between amorphous silica and largely crystalline hafnia", "design": {"dopant": "C", "codopant": "Sn", "share": 75}, "added_cations_1e14_per_cm2": {"C": 1.81, "Sn": 5.44}, "method": "Learned potentials made this structure. NEP89 quenched the two films, and PET-MAD relaxed them, and then, with every mass set to 25 u, melted the middle of the stack at 5000 K, held it at 3200 K for 4.5 ps, cooled it to 1400 K in 9 ps and then to 100 K, and relaxed it. r²SCAN at 500 eV (PAW, Γ point, dipole correction) then relaxed it for up to 12 steps, towards 0.12 eV/Å. Atoms tagged 0 stayed where the potentials put them, and those tagged 2 moved as one body. The undoped stacks' and crystalline oxides' values were calculated beforehand in the DFT code, with the same PAW files. A threshold shift is the vacuum step of a blank, which is the same stack with a layer of HfO₂, less this stack's. In trials with C alone, no chain of bonds joined the silica to the hafnia in 12 of 16 cells. The shift of such a cell is that of two separate faces with the oxide between them, and not of a bonded gate stack. About half of the carbon was free CO₂.", "check_against_measurements": "This method missed its check: for six elements, differences between mean shifts were 0.32 V off, where 0.25 was allowed and predicting no change gives 0.44. That supports a large change's direction, and not its size. The other quantities are unchecked. No measured shift was compared for C. No measured shift was compared for Sn.", "limits": "There is no silicon channel, gate metal or fixed charge, and the layer was put at the interface by hand. The potentials have no explicit long-range electrostatics. PET-MAD's energies favour large dipoles more than r²SCAN's do, so it probably exaggerates differences between layers. The slab's free faces can set its gap. The melt's height is fixed by an assumed volume for each oxide, which the added thickness mostly repeats.", "note": "This is one small glass. Its step scatters from glass to glass by 0.6 to 1.2 V, depending on the layer, so only the mean of many is a prediction. A state's shares are as the DFT code divides it among the atoms, and another division would give other shares.", "zero_of_the_shifts": "The blank only adds HfO₂ to HfO₂, which should shift nothing, yet its vacuum step lies 0.26 ± 0.05 V from that of the stack with no layer, for an unknown cause. So the zero of these shifts is unsure by about that much, and those from the blank were mostly more negative than the measured ones. This layer's mean shift is negative from the blank and positive from the stack with no layer, so the calculation doesn't show which way it moves a threshold.", "threshold_shift_of_all_cells_V": {"mean": -0.036, "standard_error": 0.083, "cells": 109, "mean_from_the_stack_with_no_layer": 0.243}, "r2SCAN": {"vacuum_step_hafnia_less_silica_eV": -1.169, "slab_gap_eV": 2.549, "highest_filled_state_shares": {"Si": 0.0, "O": 0.95, "Hf": 0.04, "Sn": 0.01, "C": 0.0}, "lowest_empty_state_shares": {"Si": 0.01, "O": 0.54, "Hf": 0.02, "Sn": 0.43, "C": 0.0}, "threshold_shift_V": -0.098, "largest_force_left_eV_per_angstrom": 0.106, "dopants": {"C": {"effective_coordination_number": 2.48, "oxygen_bond_angstrom": 1.219, "share_of_its_oxygens_on_Si": 0.2, "share_of_its_oxygens_on_Hf": 0.2}, "Sn": {"effective_coordination_number": 4.73, "oxygen_bond_angstrom": 2.015, "share_of_its_oxygens_on_Si": 0.32, "share_of_its_oxygens_on_Hf": 0.61}}, "Si_O_Si_bridges": 41, "oxygens_on_one_Si": 14, "O_O_bonds": 0}, "structure_from_the_learned_potentials": {"cell_angstrom": [10.5, 10.5, 30.0], "elements": "Si O Si O O O O O O Si O O Si O O O Si O O O Si O O O Si O O O O O Si O Si Si Si Si Si Si O O O O O Si Si O O O Si O O Si O Si Si O O Si O Si O O O O Si O O O O O Si O O O O Hf O O O O Hf O O Hf O Hf Hf O O O O O Hf O Hf O Hf O Hf Hf Hf O Hf O Hf O Hf O Hf O O Hf O O Hf O Hf O O O O O O Hf Hf Hf Hf O O O O Hf O O O O O O O O O Hf O O O O O O Sn O O Sn C O O O O Sn Sn O C Sn Sn O O O O O", "tags": "110101100111101110000000111110101111000111001001001010011001101110010001122221121222121211112112111212122211222112112211121112211222222211112212111111111111111111111111", "positions_angstrom": [[2.925, 9.494, 16.923], [5.404, 6.494, 18.717], [9.562, 9.841, 6.711], [5.661, 4.915, 12.066], [8.583, 8.67, 6.103], [1.033, 5.515, 10.812], [0.776, 10.312, 13.534], [3.155, 3.699, 8.266], [9.185, 4.072, 6.006], [4.523, 4.392, 10.998], [1.714, 10.213, 10.216], [0.194, 7.896, 11.754], [7.986, 7.416, 9.717], [2.905, 9.26, 7.999], [3.696, 8.587, 10.622], [7.392, 2.163, 10.705], [2.502, 8.964, 9.557], [1.441, 1.63, 7.702], [7.373, 2.01, 6.186], [2.531, 6.176, 7.716], [7.741, 3.559, 6.637], [5.068, 5.57, 7.996], [2.299, 7.861, 5.775], [6.284, 1.317, 8.457], [2.29, 10.46, 14.067], [1.34, 3.011, 10.018], [9.533, 6.939, 9.578], [3.126, 3.856, 11.734], [7.912, 9.821, 13.06], [8.574, 0.166, 7.728], [7.16, 8.628, 12.288], [7.752, 3.458, 8.293], [4.063, 8.778, 12.196], [6.689, 2.65, 9.344], [9.524, 3.91, 13.163], [9.737, 4.522, 16.145], [7.122, 0.737, 7.201], [2.515, 6.272, 6.098], [0.587, 4.054, 7.721], [9.323, 3.877, 19.044], [7.817, 1.754, 17.257], [3.802, 5.569, 10.113], [2.121, 0.061, 5.798], [1.067, 1.28, 6.133], [7.11, 5.695, 11.925], [4.037, 5.784, 5.621], [10.129, 0.573, 5.798], [1.514, 7.696, 9.514], [3.575, 5.255, 8.55], [0.416, 9.106, 7.223], [9.644, 0.663, 11.185], [7.108, 8.424, 6.802], [2.228, 4.156, 18.995], [5.492, 5.781, 6.435], [1.964, 9.177, 6.672], [7.834, 8.618, 10.801], [5.625, 9.132, 12.228], [1.657, 3.068, 8.438], [7.347, 8.009, 8.361], [1.526, 4.029, 11.271], [7.196, 6.133, 10.354], [6.373, 9.893, 6.642], [3.757, 7.506, 13.188], [5.345, 3.431, 9.933], [0.427, 6.965, 10.43], [0.985, 2.749, 5.424], [1.237, 5.369, 5.55], [8.843, 2.475, 13.478], [6.233, 7.219, 6.169], [6.572, 4.59, 6.109], [0.334, 4.105, 6.121], [7.151, 7.073, 12.817], [7.695, 9.59, 20.653], [2.368, 8.246, 22.756], [0.606, 3.313, 24.571], [4.117, 7.132, 23.043], [5.863, 5.726, 22.557], [0.697, 1.644, 20.966], [3.727, 3.21, 17.051], [7.622, 0.506, 24.508], [5.87, 0.145, 20.412], [4.113, 3.317, 24.569], [0.612, 0.504, 24.514], [4.111, 1.882, 23.044], [3.896, 8.16, 16.971], [0.617, 7.13, 23.049], [0.587, 8.044, 19.182], [7.609, 3.315, 24.567], [2.354, 6.915, 19.043], [7.498, 6.859, 20.764], [2.298, 1.678, 18.822], [9.405, 9.331, 18.746], [9.36, 4.465, 24.144], [0.556, 4.4, 20.867], [5.843, 5.456, 20.42], [2.356, 0.469, 22.559], [9.268, 5.409, 20.483], [9.45, 6.793, 19.059], [4.078, 2.936, 19.041], [2.359, 4.464, 24.144], [2.342, 5.52, 20.481], [5.861, 2.997, 22.749], [0.645, 3.003, 19.433], [4.11, 5.756, 24.51], [0.607, 1.879, 23.042], [4.124, 8.565, 24.571], [9.428, 0.154, 20.437], [0.722, 9.573, 20.56], [5.862, 4.466, 24.138], [7.617, 8.565, 24.569], [5.868, 8.249, 22.748], [4.13, 8.023, 19.18], [3.245, 10.039, 12.814], [9.36, 5.725, 22.564], [2.387, 0.316, 20.384], [7.488, 4.298, 20.652], [9.37, 9.718, 24.14], [9.371, 8.247, 22.756], [0.447, 3.641, 12.413], [0.04, 3.165, 16.68], [7.424, 7.344, 17.314], [0.622, 8.562, 24.576], [4.018, 9.598, 20.523], [8.122, 1.153, 12.212], [6.467, 5.703, 17.033], [7.613, 1.881, 23.038], [5.87, 9.714, 24.139], [5.912, 9.115, 18.999], [3.976, 1.634, 20.872], [5.865, 0.472, 22.557], [7.608, 5.758, 24.516], [7.617, 7.132, 23.043], [4.114, 0.506, 24.512], [2.358, 2.993, 22.759], [9.366, 0.472, 22.553], [2.354, 5.721, 22.561], [0.981, 7.772, 16.942], [0.645, 6.903, 20.928], [4.174, 4.334, 20.529], [4.152, 6.88, 20.922], [0.611, 5.754, 24.521], [2.369, 9.715, 24.145], [7.777, 1.582, 20.743], [9.36, 3.0, 22.751], [5.762, 1.653, 19.087], [6.06, 4.151, 18.502], [1.941, 6.303, 15.527], [0.184, 5.744, 16.757], [0.445, 9.851, 11.663], [3.745, 0.356, 16.914], [5.19, 6.086, 15.576], [9.667, 1.324, 16.953], [6.019, 2.575, 14.375], [2.558, 9.272, 15.259], [9.94, 1.368, 18.896], [8.404, 4.796, 12.346], [6.071, 1.778, 13.522], [3.719, 7.255, 15.141], [7.754, 8.159, 19.09], [2.307, 9.403, 18.476], [1.051, 6.648, 16.398], [2.495, 1.855, 16.487], [7.527, 2.811, 19.077], [2.666, 1.45, 14.546], [9.893, 4.65, 14.546], [8.207, 4.703, 16.561], [5.963, 3.361, 15.207], [0.88, 0.568, 16.448]]}, "structure_after_r2SCAN": {"cell_angstrom": [10.5, 10.5, 30.0], "elements": "Si O Si O O O O O O Si O O Si O O O Si O O O Si O O O Si O O O O O Si O Si Si Si Si Si Si O O O O O Si Si O O O Si O O Si O Si Si O O Si O Si O O O O Si O O O O O Si O O O O Hf O O O O Hf O O Hf O Hf Hf O O O O O Hf O Hf O Hf O Hf Hf Hf O Hf O Hf O Hf O Hf O O Hf O O Hf O Hf O O O O O O Hf Hf Hf Hf O O O O Hf O O O O O O O O O Hf O O O O O O Sn O O Sn C O O O O Sn Sn O C Sn Sn O O O O O", "tags": "110101100111101110000000111110101111000111001001001010011001101110010001122221121222121211112112111212122211222112112211121112211222222211112212111111111111111111111111", "positions_angstrom": [[3.134, 9.972, 16.665], [5.531, 7.025, 18.482], [9.562, 9.841, 6.711], [5.669, 4.945, 12.028], [8.583, 8.67, 6.103], [1.033, 5.522, 10.847], [0.939, 10.549, 13.32], [3.155, 3.699, 8.266], [9.185, 4.072, 6.006], [4.526, 4.399, 10.982], [1.686, 10.228, 10.175], [0.176, 7.929, 11.743], [8.039, 7.414, 9.686], [2.905, 9.26, 7.999], [3.804, 8.746, 10.528], [7.368, 2.173, 10.72], [2.526, 9.0, 9.551], [1.441, 1.63, 7.702], [7.373, 2.01, 6.186], [2.531, 6.176, 7.716], [7.741, 3.559, 6.637], [5.068, 5.57, 7.996], [2.299, 7.861, 5.775], [6.284, 1.317, 8.457], [2.444, 10.811, 13.824], [1.341, 3.018, 10.013], [9.588, 6.937, 9.542], [3.137, 3.858, 11.716], [8.041, 9.808, 13.039], [8.574, 0.166, 7.728], [7.267, 8.634, 12.255], [7.752, 3.458, 8.293], [4.172, 9.001, 12.083], [6.687, 2.65, 9.341], [9.527, 3.939, 13.089], [9.752, 4.923, 15.974], [7.122, 0.737, 7.201], [2.515, 6.272, 6.098], [0.587, 4.054, 7.721], [9.401, 4.426, 18.816], [7.931, 2.236, 17.025], [3.801, 5.58, 10.108], [2.121, 0.061, 5.798], [1.067, 1.28, 6.133], [7.122, 5.704, 11.87], [4.037, 5.784, 5.621], [10.129, 0.573, 5.798], [1.6, 7.684, 9.576], [3.575, 5.255, 8.55], [0.416, 9.106, 7.223], [9.601, 0.704, 11.115], [7.108, 8.424, 6.802], [2.376, 4.702, 18.722], [5.492, 5.781, 6.435], [1.964, 9.177, 6.672], [7.95, 8.616, 10.775], [5.761, 9.207, 12.14], [1.657, 3.068, 8.438], [7.347, 8.009, 8.361], [1.538, 4.028, 11.266], [7.213, 6.154, 10.306], [6.373, 9.893, 6.642], [3.727, 7.776, 13.065], [5.343, 3.438, 9.918], [0.458, 6.974, 10.44], [0.985, 2.749, 5.424], [1.237, 5.369, 5.55], [8.863, 2.505, 13.482], [6.233, 7.219, 6.169], [6.572, 4.59, 6.109], [0.334, 4.105, 6.121], [7.211, 7.077, 12.77], [7.832, 10.149, 20.375], [2.496, 8.846, 22.489], [0.733, 3.913, 24.304], [4.245, 7.732, 22.775], [5.991, 6.326, 22.29], [0.842, 2.249, 20.688], [3.836, 3.692, 16.768], [7.749, 1.106, 24.241], [6.005, 0.688, 20.153], [4.241, 3.917, 24.302], [0.74, 1.104, 24.246], [4.239, 2.482, 22.777], [4.078, 8.624, 16.744], [0.745, 7.73, 22.782], [0.723, 8.597, 18.917], [7.737, 3.916, 24.3], [2.487, 7.458, 18.792], [7.622, 7.434, 20.492], [2.414, 2.199, 18.508], [9.519, 9.897, 18.442], [9.488, 5.065, 23.877], [0.678, 4.981, 20.546], [5.965, 6.009, 20.198], [2.484, 1.069, 22.292], [9.382, 5.968, 20.233], [9.587, 7.35, 18.804], [4.201, 3.5, 18.778], [2.487, 5.064, 23.877], [2.467, 6.066, 20.221], [5.989, 3.597, 22.482], [0.755, 3.571, 19.105], [4.238, 6.356, 24.243], [0.735, 2.479, 22.775], [4.252, 9.165, 24.304], [9.551, 0.712, 20.19], [0.848, 10.152, 20.266], [5.99, 5.066, 23.871], [7.745, 9.165, 24.302], [5.996, 8.849, 22.48], [4.267, 8.568, 18.95], [3.475, 10.353, 12.65], [9.488, 6.325, 22.296], [2.506, 0.905, 20.126], [7.598, 4.859, 20.406], [9.498, 10.318, 23.873], [9.499, 8.847, 22.488], [0.451, 3.605, 12.383], [0.119, 3.662, 16.609], [7.531, 7.858, 17.039], [0.75, 9.162, 24.309], [4.141, 10.184, 20.248], [8.123, 1.172, 12.218], [6.551, 6.217, 16.822], [7.74, 2.481, 22.771], [5.998, 10.314, 23.872], [6.048, 9.648, 18.75], [4.07, 2.236, 20.586], [5.993, 1.073, 22.29], [7.736, 6.358, 24.249], [7.745, 7.732, 22.776], [4.242, 1.106, 24.245], [2.486, 3.593, 22.492], [9.494, 1.072, 22.285], [2.482, 6.321, 22.294], [1.061, 8.206, 16.709], [0.778, 7.489, 20.666], [4.29, 4.904, 20.28], [4.282, 7.459, 20.672], [0.739, 6.354, 24.254], [2.497, 10.315, 23.877], [7.901, 2.15, 20.48], [9.487, 3.6, 22.484], [5.882, 2.178, 18.825], [6.14, 4.664, 18.271], [1.964, 6.66, 15.348], [0.076, 6.279, 16.442], [0.39, 9.88, 11.585], [3.942, 0.835, 16.607], [5.231, 6.444, 15.38], [9.768, 1.754, 16.728], [6.026, 2.582, 14.214], [2.682, 9.671, 15.065], [10.064, 1.904, 18.654], [8.397, 4.761, 12.231], [6.102, 1.651, 13.499], [3.734, 7.598, 15.013], [7.889, 8.704, 18.798], [2.451, 9.925, 18.172], [1.05, 7.084, 16.166], [2.633, 2.299, 16.228], [7.634, 3.347, 18.808], [2.782, 1.813, 14.282], [9.893, 4.83, 14.375], [8.218, 5.12, 16.363], [5.952, 3.498, 14.9], [0.977, 1.074, 16.149]]}, "run_times": ["melt and quench of 2 cells with the learned potential PET-MAD, 64 runs (168 atoms): 2,251 to 5,944 s each on 4 vCPUs (AMD EPYC, Intel Xeon).", "r²SCAN relaxation, 119 runs (168 atoms): 182 to 920 s each on 16 vCPUs (AMD EPYC, Intel Xeon).", "HSE06 single point, 4 runs (168 atoms): 528 to 928 s each on 16 vCPUs (AMD EPYC, Intel Xeon)."]}